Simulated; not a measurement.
{"formula": "PtBe5", "space_group": "F-43m", "property": "lattice thermal conductivity", "of": {"temperature_K": 600}, "method": {"name": "the phonons' Boltzmann equation with three-phonon, four-phonon and isotope scattering, and wave-like tunnelling between branches, on forces from r²SCAN", "program": "The DFT code, phono3py 4.13 and FourPhonon 1.3, with our own scripts for the force constants", "known_error": "In our test of r²SCAN near 300 K on 44 crystals that are bonded in three dimensions, it lay typically 13% above single crystals' measured values and 50% above polycrystals', and one in ten was off by a factor of 2."}, "notes": ["The conductivity is a mean over directions, for the perfect lattice as it is at 0 K, whether or not that survives to this temperature.", "The force constants were fitted to the forces in 92 randomly displaced supercells, without the long-range forces of Born charges, for which the crystal's gap in r²SCAN is too narrow.", "The strongest bonds set the cubic forces' share, which says little of a loosely held atom.", "The carriers' medians are weighted by the heat that each mode carries, and that of the free path needn't be the product of the other two. These medians follow whichever modes still carry the heat, so more scattering can raise them.", "Branches are counted from the lowest at each wavevector.", "The phonons' mesh has 2,197 wavevectors, and a listed mode's share of the heat is that of all its equivalent wavevectors together. The modes nearest Γ also stand for the longer waves that the mesh misses, so their shares, and those of the lowest frequencies, depend on the mesh.", "Tunnelling between branches is in the conductivity, and is left out of the shares of the heat and of the medians.", "The grains' walls are taken to scatter every phonon.", "An element's sites are numbered in the order in which the structure lists them.", "Wavevectors q are in the reciprocal axes of the conventional cell.", "The values leave out spin–orbit coupling.", "The remaining notes are on the crystal's structure and ground state.", "In an intermetallic compound, boride, carbide or silicide of a transition metal, the gap in r²SCAN can be too wide as well as too narrow."], "structure": {"cell": {"a": 5.961}, "sites": [["Pt", "4a", 0, 0, 0], ["Be", "4c", 0.25, 0.25, 0.25], ["Be", "16e", 0.6245, 0.6245, 0.6245]], "relaxed_in": "r²SCAN", "starting_structure": "a calculated one from the Materials Project"}, "values": {"conductivity_W_per_m_K": 9.1, "isotopically_pure_conductivity_W_per_m_K": 9.1, "conductivity_in_100_nm_grains_W_per_m_K": 7.0, "frequency_below_which_heat_is_carried_in_100_nm_grains_cm-1": {"50%": 122, "90%": 560}, "percent_of_heat_by_the_lowest_three_branches_in_100_nm_grains": 60, "lattice_thermal_diffusivity_mm2_per_s": 2.2, "isochoric_heat_capacity_MJ_per_m3_K": 4.19, "heat_carriers": {"median_free_path_nm": 21, "median_speed_km_per_s": 3.4, "median_lifetime_ps": 7.7, "percent_of_heat_capacity_that_carries_half_the_heat": 1.4}, "frequency_below_which_heat_is_carried_cm-1": {"50%": 104, "90%": 535}, "percent_of_heat_by_frequency_cm-1": {"0 to 100": 47, "100 to 200": 22, "200 to 300": 0, "300 to 400": 7, "400 to 500": 12, "500 to 600": 8, "over 600": 5}, "percent_of_heat_by_branch": {"1": 20, "2": 25, "3": 24, "4": 1, "5": 1, "6": 2, "7 to 18": 27}, "modes_that_carry_the_most_heat": [{"branch": 3, "at": "q = (1/13, 1/13, 1/13)", "equivalent_wavevectors": 8, "frequency_cm-1": 52, "speed_km_per_s": 6.4, "lifetime_ps": 19, "percent_of_heat": 4.7}, {"branch": 3, "at": "q = (2/13, 0, 0)", "equivalent_wavevectors": 6, "frequency_cm-1": 61, "speed_km_per_s": 6.3, "lifetime_ps": 25, "percent_of_heat": 4.3}, {"branch": 1, "at": "q = (1/13, 1/13, 1/13)", "equivalent_wavevectors": 8, "frequency_cm-1": 35, "speed_km_per_s": 4.5, "lifetime_ps": 32, "percent_of_heat": 4.0}, {"branch": 2, "at": "q = (1/13, 1/13, 1/13)", "equivalent_wavevectors": 8, "frequency_cm-1": 35, "speed_km_per_s": 4.5, "lifetime_ps": 32, "percent_of_heat": 4.0}, {"branch": 3, "at": "q = (3/13, 1/13, 1/13)", "equivalent_wavevectors": 24, "frequency_cm-1": 91, "speed_km_per_s": 4.8, "lifetime_ps": 11, "percent_of_heat": 3.3}, {"branch": 2, "at": "q = (2/13, 2/13, 0)", "equivalent_wavevectors": 12, "frequency_cm-1": 57, "speed_km_per_s": 4.3, "lifetime_ps": 20, "percent_of_heat": 2.6}, {"branch": 2, "at": "q = (3/13, 1/13, 1/13)", "equivalent_wavevectors": 24, "frequency_cm-1": 64, "speed_km_per_s": 4.0, "lifetime_ps": 12, "percent_of_heat": 2.4}, {"branch": 3, "at": "q = (2/13, 2/13, 0)", "equivalent_wavevectors": 12, "frequency_cm-1": 79, "speed_km_per_s": 5.2, "lifetime_ps": 10, "percent_of_heat": 2.0}], "heat_capacity_weighted_anharmonic_linewidth_percent_of_frequency": 1.8, "cubic_forces_at_classical_thermal_displacements_percent_of_harmonic": 18, "four_phonon_percent_of_heat_carrying_phonons_scattering": 10, "tunnelling_percent_of_conductivity": 7}, "ground_state": {"method": "r²SCAN", "program": "dft", "energy_above_hull_meV_per_atom": 0, "magnetic_order": "none"}, "notes_on_the_results": {"notes": ["The conductivity would be 13% higher without four-phonon scattering, and 1% lower in the relaxation-time approximation.", "Our own correction for the longest sound waves, which phono3py's mesh samples poorly, gives 10% of the conductivity.", "Tunnelling isn't calculated again for the mean values without four-phonon scattering, with one isotope of each element and in grains, but is held at 0.61 W/(m K).", "By the fitted force constants, the lowest optical mode at Γ is 282 cm⁻¹, with 83% of its kinetic energy on Be (43% on Be1 and 40% on Be2) and 17% on Pt; and the lowest mode of the waves that double the cell, at X, is 125 cm⁻¹, moving the atoms mostly across the wavevector, with 99% of its kinetic energy on Pt.", "A separate calculation of its harmonic spectrum, by frozen waves, found no imaginary mode at its own wavevectors."]}, "run_times": {"this_property": ["Drawing of randomly displaced supercells: 1 s on 4 vCPUs (AMD EPYC).", "r²SCAN single point, 80 runs: from 5 s (24 atoms, 72 k-points) to 18 s (30 atoms, 72 k-points) on 16 vCPUs (AMD EPYC), summing to 12 min.", "r²SCAN single point, 16 runs (18 atoms): from 9 s to 18 s (both of those: 96 k-points) on 4 vCPUs (AMD EPYC), summing to 3.3 min.", "phono3py and FourPhonon, phonon Boltzmann transport with three-phonon scattering and randomly sampled four-phonon processes, after a fit of force constants to given forces (6 atoms, 2,197 three-phonon q-points): 81 s on 16 vCPUs (AMD EPYC).", "Together these used 3.9 vCPU-hours."]}}